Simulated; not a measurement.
{"formula": "Ca3LaMn4O12", "space_group": "Pm", "property": "orbital make-up of the electronic states", "method": {"name": "r²SCAN+U (U = 1.7 eV on Mn), with Löwdin's projections of the states", "program": "our DFT code", "known_error": "In our tests on eleven compounds of Cr to Ni, VASP's U, which acts on other orbitals than our DFT code's, gave the d states 1 to 9 points more of the valence edge, in one made the lowest empty state another band's, and moved the d states' centre up by up to 0.4 eV and the anion's p down by up to 0.6 in the five where those were compared, while another choice of orbitals often changes a share by 10 to 60% of itself."}, "notes": ["Our DFT code projects the states on free atoms' orbitals, made orthogonal by Löwdin's method, and our own script averages over energy, so counts and shares are approximate.", "A shell's centre is the mean energy of the middle 80% of its filled states, over all its element's atoms, and its marks are the means around their 10% and 90% points. Its count includes its share of the bonds, so a formally empty shell has one too.", "What a shell has below the lowest energy that is counted, as in the 2s bands of N, O and F, is left out, so its count can be short.", "Energies are from the Fermi level, and states are counted down to −12 eV. A shell may have gaps between its marks, so its centre is a mean and needn't be a level. Weight in a distant band can pull a mark far out, and the centre too.", "The U lowers the filled states of the shell that it acts on and raises the empty ones, so these figures depend on its size.", "Densities of states are of both spins, and are converged to about 5%, except beside narrow peaks and in dips. Those at the Fermi level are averaged over about 0.1 eV, so beside a steep edge they take in its tail.", "The rest of the states lies in shells that aren't named, such as most elements' outer s, or in no orbital, as between the atoms. Most metals' empty p shells aren't projected on, so their neighbours' counts and shares take in part of that weight.", "The empty d shell of Ca is projected on for the shares, and not for the counts.", "The d shells of Ca and La are wide enough to take in part of the neighbours' states, so their weight in the filled states and at the Fermi level can be too high.", "The f shell of La is empty in the free atom, so its count is mixed in from other states, and its weight in the filled states and at the Fermi level depends much on the projection.", "The remaining notes are on the crystal's structure and ground state.", "r²SCAN+U can choose the wrong magnetic order, or give one to a crystal that really has none."], "caution": "The crystal's structure or ground state is in some doubt; see the notes after the results.", "values": {"filled_shells": {"La 5d": {"electrons_per_atom": 1.2, "centre_eV": -3.92, "lower_mark_eV": -6.2, "upper_mark_eV": -2.0}, "La 4f": {"electrons_per_atom": 0.2, "centre_eV": -2.86, "lower_mark_eV": -5.5, "upper_mark_eV": -1.6}, "Mn 3d": {"electrons_per_atom": 4.8, "centre_eV": -4.74, "lower_mark_eV": -6.5, "upper_mark_eV": -1.8}, "O 2p": {"electrons_per_atom": 5.0, "centre_eV": -3.46, "lower_mark_eV": -6.0, "upper_mark_eV": -1.6}}, "states_at_the_fermi_level_per_eV_per_atom": 0.11, "mean_states_per_eV_per_atom_in_ranges_from_the_fermi_level": {"−1.5 to 0 eV": 0.15, "−0.3 to 0 eV": 0.097, "0 to 0.3 eV": 0.13, "0 to 1.5 eV": 0.1}, "shares_at_the_fermi_level_percent": {"Mn 3d": 55, "O 2p": 35, "Ca 3d": 1, "the rest": 8}, "states_at_the_fermi_level_per_eV_per_atom_of_its_element": {"Ca 3d": 0.005, "La 5d": 0.006, "La 4f": 0.002, "Mn 3d": 0.31, "O 2p": 0.066}}, "structure": {"cell": {"a": 5.345, "b": 7.554, "c": 5.362, "beta": 90.3}, "sites": [["Ca", "1a", 0, 0, 0], ["Ca", "1a", 0.4858, 0, 0.4945], ["Ca", "1b", 0.4996, 0.5, 0.4275], ["La", "1b", 0.9891, 0.5, 0.9388], ["Mn", "2c", 0.4928, 0.2446, 0.9614], ["Mn", "2c", 0.9927, 0.2452, 0.4626], ["O", "1a", 0.5649, 0, 0.9398], ["O", "1a", 0.9202, 0, 0.4515], ["O", "1b", 0.0609, 0.5, 0.4631], ["O", "1b", 0.4392, 0.5, 0.9772], ["O", "2c", 0.205, 0.2149, 0.7488], ["O", "2c", 0.2748, 0.2128, 0.2439], ["O", "2c", 0.7095, 0.2885, 0.6785], ["O", "2c", 0.774, 0.2783, 0.1808]], "relaxed_in": "r²SCAN+U (U = 1.7 eV on Mn)", "starting_structure": "a calculated one from the Alexandria database"}, "ground_state": {"method": "r²SCAN+U", "program": "our DFT code", "energy_above_hull_meV_per_atom": 6, "magnetic_order": "ferromagnetic"}, "notes_on_the_results": {"notes": ["Within 1.5 eV of the Fermi level the density of states, per eV and atom and averaged over about 0.1 eV, is highest (1.23) at the lower end of that range. Unaveraged, it is under 0.002, as in a gap or a very light band, from about −1.27 to −0.67 eV.", "The remaining notes are on the crystal's structure and ground state.", "The electrons with a U may settle in several states, and this is the lowest that a search found in this cell.", "The ground state's Fermi level lies about 0.7 eV above a gap of about 0.6 eV, with 1 electron between them for every 20 atoms.", "The crystal comes out as a metal with its U, which suits insulators: a U favours moments, and an order of charges or orbitals that would open a gap can be missed."]}, "run_times": {"this_property": ["Our DFT code, r²SCAN+U single point with density of states, 2 runs (20 atoms, 245 k-points, 1,296-point k-mesh for the density of states, spin-polarised): 3.9 to 4.3 min each on 16 vCPUs (AMD EPYC).", "Of these, the runs added for the analysis of the shells (methods run: r²SCAN+U) used 63 vCPU-minutes.", "Of these, the runs added for the analysis of the Fermi level (methods run: r²SCAN+U) used 69 vCPU-minutes.", "A calculation may also rest on runs that weren't added for it."]}}